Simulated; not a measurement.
{"formula": "CaRhPdSn2", "space_group": "P4/nmm", "property": "Mössbauer parameters", "of": {"nucleus": "119Sn"}, "method": {"name": "r²SCAN", "program": "dft", "known_error": "In our tests its isomer shifts missed 27 measured ones by 0.12 mm/s on average, and its splittings were typically a quarter off, and too large for tin(II)."}, "notes": ["The parameters are for atoms at rest. Velocities are for the γ ray of 23.87 keV. The splitting has the sign of eQVzz, for the excited level's tabulated quadrupole moment Q of −132 mb (Stone, IAEA, INDC(NDS)-0833, 2021). A site's number counts its element's sites in the structure's order.", "The isomer shift is against CaSnO₃ or SnO₂, from the density at the nucleus by a straight line that is fitted to the measured shifts of 27 sites. How well it ranks similar crystals hasn't been tested.", "Spin–orbit coupling is left out, which can move the gradients at and beside Sn. In our tests it moved some heavy elements' by next to nothing, and Bi's in Bi₂Se₃ by over half."], "values": {"sites": {"Sn1": {"isomer_shift_mm_per_s": 1.8, "quadrupole_splitting_mm_per_s": 1.12, "Vzz_1e21_V_per_m2": -13.5, "asymmetry": 0, "Vzz_axis": "along c"}, "Sn2": {"isomer_shift_mm_per_s": 1.7, "quadrupole_splitting_mm_per_s": 0.44, "Vzz_1e21_V_per_m2": -5.35, "asymmetry": 0, "Vzz_axis": "along c (towards a neighbouring Pd)"}}, "mean_isomer_shift_mm_per_s": 1.75}, "structure": {"origin_choice": 2, "cell": {"a": 4.397, "c": 11.22}, "sites": [["Ca", "2c", 0.25, 0.25, 0.2412], ["Rh", "2a", 0.75, 0.25, 0], ["Pd", "2c", 0.25, 0.25, 0.6411], ["Sn", "2b", 0.75, 0.25, 0.5], ["Sn", "2c", 0.25, 0.25, 0.8756]], "relaxed_in": "r²SCAN", "starting_structure": "a calculated one from the Open Quantum Materials Database"}, "ground_state": {"method": "r²SCAN", "program": "dft", "energy_above_hull_meV_per_atom": 10, "magnetic_order": "none"}, "notes_on_the_results": {"notes": ["By Löwdin's projections, Sn1's valence shell holds 1.39 s and 2.82 p electrons, of which the p orbital along the axis of Vzz holds 1.13 electrons, and the two across it 0.84 each on average; Sn2's valence shell holds 1.39 s and 2.88 p electrons, of which the p orbital along the axis of Vzz holds 1.01 electrons, and the two across it 0.94 each on average. These counts move charge from anions to cations, so they compare only between sites with like neighbours, and to about 0.03 electron. In our tests such counts followed large changes of a gradient, but not always those of about 10%. In a few test crystals an s electron was worth about +3.6 mm/s of shift, and a p electron −0.4."]}, "run_times": {"this_property": ["r²SCAN single point with electric field gradients (10 atoms, 1,690 k-points): 18 s on 16 vCPUs (AMD EPYC).", "r²SCAN single point with electric field gradients (10 atoms, 800 k-points): 31 s on 4 vCPUs (AMD EPYC).", "r²SCAN single point (10 atoms, 384 k-points): 30 s on 4 vCPUs (AMD EPYC).", "Together these used 8.9 vCPU-minutes."]}}